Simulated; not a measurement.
{"material": "amorphous Hf₂Tb₂O₇ on monolayer MoS₂", "family": "amorphous insulators on monolayer channels", "design": {"channel": "MoS2", "host": "Hf", "guest": "Tb", "share": 0.5, "nitrogen": 0}, "what": "one periodic stack of amorphous Hf₂Tb₂O₇ and monolayer MoS₂, with two interfaces", "formula": "Hf20Mo12Tb20H8O74S24", "method": "A stack is periodic, with one perfect trigonal prismatic sheet of 12 formula units between the two faces of a film of the insulator. The film was melted and quenched alone by the learned potential PET-MAD, with every mass set to 25 u, and four hydrogens on each face, which extra anions balance (two H₂O in an oxide). Restraints kept it within 21 Å, the anions apart, and each hydrogen on an anion near its face. That potential, with D3's dispersion, laid the sheet on the film and set the stack's height. Then r²SCAN+rVV10 relaxed its atoms for up to about eight steps at Γ, and r²SCAN at one other k-point lined up the sheet and the film's middle by the potentials at their atoms. The insulator's edges are medians over 6 cells of the glass alone, which PET-MAD quenched and r²SCAN relaxed. They are from PBE0 with 1/ε∞ of exact exchange, in one snapshot of PET-MAD's zero-point and 300 K vibrations. The sheet is cut from the 2H crystal, as r²SCAN+rVV10 relaxes that. Its edges are the free sheet's in HSE06, each moved as spin–orbit coupling moves r²SCAN's. The code is our DFT code, but for the crystal, the spin–orbit shifts and the glass's ε∞, which are VASP's.", "check_against_measurements": {"summary": "This method failed its check, against 20 barriers for holes by photoemission on MoS₂ and WS₂ of one or more layers. A change of insulator was 1.31 eV off (root mean square), where 0.5 was allowed and predicting no change gives 1.28. The values were 1.0 eV off, and the worst, one each of TiO₂ and ZnO, 2.5 eV. Three changes of channel on silica were 0.95 eV off, against 0.57. Six conduction edges by internal photoemission were from 0.4 eV too low to 1.4 eV too high. These figures are from before hydrogen was tethered to the anions in the melt. The channel's gap, which the barrier for electrons subtracts, is unchecked, as are the density, the permittivity and the bonds.", "properties": {}}, "known_limit": "Where our DFT code holds a lanthanide's 4f shell in the core, it uses pslibrary's PAW files with an added f projector. That projector was set by agreement with VASP, so a repeat in VASP isn't wholly independent.", "caveats": ["The barriers rest on the dipoles of the film's faces, which the potential and the assumed amount of hydrogen set, and the standard errors leave that out. The potential feels no long-range field, and nothing keeps a film unpolarised. So a stack's barriers are for the film's middle, between faces whose own can differ by 2 eV. An insulator that is grown on a sheet may meet it quite differently, and its screening of the sheet's gap isn't included.", "A stack has a gap if r²SCAN gives it over 0.3 eV at its one k-point. The others are averaged in, and the mean is unsound if they are the majority.", "The learned potential treated Tb as Y. DFT has Tb with its 4f shell in the core, so the edges leave out any 4f levels.", "By our own rule, a cell is partly crystallised if its cations' strongest Bragg peak is over half a perfect crystal's. Glassy ones have 0.15 to 0.4 of it, and some lie between.", "The hybrid's gaps of these glasses can miss those of real films by about 2 eV either way. Silica's is 9.9 eV against a measured 8.9 (Afanas'ev and Stesmans, 2000).", "The quick quench leaves defects in some films, such as molecules of water, or silicon with under four anions."], "against_photoemission": "This very pair wasn't compared. In the check's Hf₀.₆₄Al₀.₃₆O₁.₈₂ on multilayer MoS₂, the barrier for holes is 0.34 eV below one group's measured value. In the check's HfO₂ on multilayer MoS₂, the barrier for holes is 0.19 eV above the median of 2 series of measurements (whose values span 0.2 eV). This design may miss by another amount.", "this_stack": {"electron_barrier_ev": 2.887, "hole_barrier_ev": 1.039, "r2scan_gap_at_one_k_point_ev": 2.123}, "mean_of_all_stacks": {"electron_barrier_ev": 3.179, "hole_barrier_ev": 0.745, "percent_with_a_gap": 100.0}, "partly_crystallised": false, "strongest_bragg_peak_of_the_cations": 0.244, "closest_pair_across_without_hydrogen": {"atoms": "S–O", "angstrom": 3.03}, "hydrogens_on_no_anion": 0, "oxygens_with_two_or_more_hydrogens": 0, "quench_ps": 14.1, "structure_from_learned_potential": {"lattice_angstrom": [[11.0, 0.0, 0.0], [-5.5, 9.526, 0.0], [0.0, 0.0, 27.013]], "sites_fractional": [["Mo", 0.1705, 0.6647, 0.0519], ["S", 0.8366, 0.3311, 0.994], ["S", 0.8369, 0.3313, 0.1092], ["Mo", 0.3379, 0.9981, 0.0521], ["S", 0.0042, 0.6644, 0.9943], ["S", 0.0036, 0.6644, 0.1093], ["Mo", 0.1704, 0.1642, 0.0516], ["S", 0.8374, 0.8309, 0.9942], ["S", 0.8376, 0.8319, 0.1092], ["Mo", 0.3372, 0.498, 0.052], ["S", 0.004, 0.1646, 0.994], ["S", 0.0032, 0.1645, 0.1089], ["Mo", 0.5042, 0.8309, 0.052], ["S", 0.1711, 0.4988, 0.9943], ["S", 0.1699, 0.498, 0.1093], ["Mo", 0.5052, 0.331, 0.0517], ["S", 0.172, 0.9979, 0.9944], ["S", 0.1708, 0.9985, 0.1093], ["Mo", 0.6712, 0.664, 0.052], ["S", 0.3381, 0.3317, 0.9944], ["S", 0.3382, 0.3314, 0.1087], ["Mo", 0.8373, 0.9977, 0.0515], ["S", 0.5044, 0.6634, 0.9949], ["S", 0.5044, 0.6645, 0.1096], ["Mo", 0.6703, 0.1644, 0.0517], ["S", 0.3373, 0.8314, 0.9946], ["S", 0.3371, 0.8313, 0.1095], ["Mo", 0.837, 0.4977, 0.0517], ["S", 0.5039, 0.164, 0.9944], ["S", 0.5045, 0.1647, 0.1094], ["Mo", 0.0042, 0.8312, 0.0518], ["S", 0.6709, 0.4978, 0.9942], ["S", 0.6712, 0.4978, 0.1093], ["Mo", 0.0034, 0.3311, 0.0515], ["S", 0.6706, 0.998, 0.9944], ["S", 0.6714, 0.9986, 0.1093], ["Tb", 0.9081, 0.2895, 0.4577], ["O", 0.0042, 0.3574, 0.8482], ["O", 0.3187, 0.7624, 0.4787], ["Hf", 0.903, 0.1648, 0.7043], ["Hf", 0.5959, 0.9998, 0.3901], ["Tb", 0.1373, 0.7786, 0.7443], ["Hf", 0.8321, 0.4505, 0.552], ["O", 0.0724, 0.4259, 0.2894], ["Tb", 0.9901, 0.4881, 0.6677], ["Tb", 0.6802, 0.1559, 0.6098], ["O", 0.4346, 0.7473, 0.5734], ["Hf", 0.6331, 0.7782, 0.6002], ["O", 0.2602, 0.4202, 0.3405], ["O", 0.1776, 0.5979, 0.7221], ["O", 0.963, 0.5072, 0.4885], ["O", 0.2439, 0.1799, 0.3183], ["Tb", 0.7946, 0.5366, 0.7799], ["O", 0.7909, 0.5907, 0.3658], ["Tb", 0.5559, 0.9055, 0.5104], ["O", 0.7888, 0.7847, 0.6489], ["O", 0.7625, 0.6662, 0.4572], ["O", 0.0898, 0.973, 0.8739], ["O", 0.4962, 0.1855, 0.6344], ["O", 0.0818, 0.1653, 0.7137], ["Hf", 0.5707, 0.944, 0.7224], ["O", 0.7273, 0.9964, 0.5773], ["O", 0.6955, 0.1318, 0.6911], ["Tb", 0.7125, 0.7448, 0.3813], ["O", 0.5977, 0.3055, 0.7594], ["Tb", 0.3086, 0.7506, 0.6456], ["O", 0.266, 0.8363, 0.822], ["O", 0.3887, 0.3348, 0.7022], ["Tb", 0.9069, 0.8811, 0.491], ["O", 0.5257, 0.5632, 0.5866], ["O", 0.2964, 0.543, 0.8003], ["O", 0.1649, 0.4371, 0.4316], ["Hf", 0.9814, 0.717, 0.3209], ["O", 0.9022, 0.7673, 0.755], ["O", 0.4201, 0.018, 0.4059], ["O", 0.5195, 0.7979, 0.8905], ["O", 0.8805, 0.5159, 0.2878], ["O", 0.8309, 0.4994, 0.7087], ["O", 0.0125, 0.6017, 0.7975], ["O", 0.5571, 0.8357, 0.6595], ["O", 0.0354, 0.6313, 0.3807], ["Hf", 0.3625, 0.6243, 0.4359], ["Hf", 0.0456, 0.0295, 0.3608], ["Tb", 0.2241, 0.2718, 0.488], ["O", 0.3607, 0.5194, 0.5038], ["O", 0.7828, 0.3896, 0.6217], ["Tb", 0.5756, 0.5461, 0.5057], ["Tb", 0.1427, 0.7, 0.5303], ["Hf", 0.1404, 0.2856, 0.2848], ["O", 0.8987, 0.9355, 0.4147], ["O", 0.1454, 0.7876, 0.273], ["O", 0.9161, 0.3417, 0.3791], ["Hf", 0.3106, 0.515, 0.5817], ["Tb", 0.5305, 0.2154, 0.4741], ["O", 0.0476, 0.783, 0.4679], ["O", 0.1979, 0.0468, 0.6392], ["Hf", 0.9547, 0.1517, 0.567], ["O", 0.5729, 0.0109, 0.7949], ["Hf", 0.8767, 0.5824, 0.4345], ["O", 0.602, 0.1225, 0.3325], ["O", 0.432, 0.1523, 0.8524], ["O", 0.3196, 0.1547, 0.5227], ["O", 0.979, 0.1281, 0.3169], ["O", 0.3302, 0.5522, 0.6541], ["O", 0.2374, 0.8688, 0.584], ["O", 0.1895, 0.1777, 0.412], ["O", 0.9302, 0.2302, 0.6348], ["O", 0.5538, 0.8228, 0.4318], ["O", 0.2887, 0.6838, 0.3785], ["Tb", 0.2192, 0.822, 0.4159], ["O", 0.7858, 0.9745, 0.7331], ["Hf", 0.3494, 0.0773, 0.5834], ["O", 0.3698, 0.8888, 0.7113], ["O", 0.1667, 0.3084, 0.567], ["Hf", 0.2471, 0.9988, 0.8344], ["Tb", 0.7321, 0.3562, 0.3473], ["O", 0.5135, 0.0711, 0.544], ["Tb", 0.3759, 0.0821, 0.3287], ["Hf", 0.2396, 0.1421, 0.7036], ["O", 0.7661, 0.3633, 0.8422], ["O", 0.6469, 0.3961, 0.5272], ["Tb", 0.4313, 0.7742, 0.8236], ["Hf", 0.0933, 0.4801, 0.7882], ["O", 0.5045, 0.3008, 0.3512], ["Tb", 0.6125, 0.3812, 0.6819], ["O", 0.6809, 0.784, 0.5244], ["O", 0.2206, 0.021, 0.7627], ["O", 0.9807, 0.1483, 0.4924], ["O", 0.1466, 0.5638, 0.5906], ["Hf", 0.3668, 0.3459, 0.3802], ["Tb", 0.0057, 0.8333, 0.6187], ["Hf", 0.5982, 0.1957, 0.8137], ["O", 0.0841, 0.7263, 0.666], ["O", 0.7303, 0.3749, 0.4319], ["O", 0.9764, 0.9788, 0.5666], ["Tb", 0.3982, 0.5362, 0.7276], ["O", 0.8459, 0.2693, 0.5431], ["O", 0.5481, 0.7575, 0.7559], ["O", 0.4861, 0.5639, 0.4001], ["O", 0.6213, 0.5688, 0.7295], ["O", 0.1833, 0.2714, 0.2166], ["O", 0.9315, 0.6606, 0.5643], ["O", 0.6785, 0.9106, 0.3433], ["O", 0.8989, 0.8391, 0.323], ["Hf", 0.7498, 0.7769, 0.7224], ["O", 0.1529, 0.9147, 0.3564], ["Hf", 0.1143, 0.4857, 0.36], ["O", 0.6812, 0.1046, 0.4515], ["O", 0.9605, 0.3413, 0.7382], ["O", 0.4403, 0.3476, 0.4525], ["H", 0.9437, 0.4855, 0.2742], ["H", 0.7474, 0.9708, 0.3192], ["H", 0.1509, 0.7367, 0.245], ["H", 0.2297, 0.2881, 0.1853], ["H", 0.8537, 0.3663, 0.8531], ["H", 0.5679, 0.8283, 0.9214], ["H", 0.0376, 0.3228, 0.8743], ["H", 0.0143, 0.9286, 0.897]]}, "structure_after_r2scan": {"lattice_angstrom": [[11.0, 0.0, 0.0], [-5.5, 9.526, 0.0], [0.0, 0.0, 27.013]], "sites_fractional": [["Mo", 0.2317, 0.6713, 0.0341], ["S", 0.8984, 0.3382, 0.9763], ["S", 0.8987, 0.3384, 0.0921], ["Mo", 0.3988, 0.0047, 0.0341], ["S", 0.065, 0.671, 0.976], ["S", 0.0652, 0.6717, 0.0918], ["Mo", 0.2317, 0.1711, 0.0336], ["S", 0.8974, 0.8373, 0.9765], ["S", 0.8993, 0.8384, 0.0919], ["Mo", 0.3984, 0.5045, 0.0343], ["S", 0.0648, 0.1721, 0.9762], ["S", 0.0658, 0.1716, 0.0918], ["Mo", 0.565, 0.8372, 0.0343], ["S", 0.232, 0.5048, 0.9762], ["S", 0.2316, 0.5048, 0.092], ["Mo", 0.5651, 0.3378, 0.0341], ["S", 0.2333, 0.0046, 0.9757], ["S", 0.2317, 0.0048, 0.0916], ["Mo", 0.7313, 0.6707, 0.0346], ["S", 0.3988, 0.3385, 0.9761], ["S", 0.3977, 0.3371, 0.0918], ["Mo", 0.8989, 0.005, 0.0342], ["S", 0.5651, 0.6702, 0.9768], ["S", 0.5647, 0.6709, 0.0924], ["Mo", 0.7322, 0.1717, 0.0343], ["S", 0.3986, 0.8379, 0.9765], ["S", 0.3983, 0.8378, 0.092], ["Mo", 0.8984, 0.5047, 0.0341], ["S", 0.5659, 0.1714, 0.9763], ["S", 0.5653, 0.1714, 0.092], ["Mo", 0.0656, 0.8382, 0.0337], ["S", 0.7315, 0.5048, 0.9764], ["S", 0.7316, 0.504, 0.0921], ["Mo", 0.0651, 0.3383, 0.0342], ["S", 0.732, 0.0047, 0.9767], ["S", 0.7321, 0.0046, 0.092], ["Tb", 0.8854, 0.2794, 0.4631], ["O", 0.9985, 0.351, 0.8442], ["O", 0.2955, 0.7524, 0.4841], ["Hf", 0.8863, 0.1757, 0.712], ["Hf", 0.5691, 0.989, 0.3948], ["Tb", 0.1274, 0.8072, 0.7531], ["Hf", 0.8026, 0.4284, 0.5589], ["O", 0.0523, 0.4218, 0.2938], ["Tb", 0.9683, 0.4975, 0.6703], ["Tb", 0.6511, 0.1256, 0.6176], ["O", 0.408, 0.7383, 0.5747], ["Hf", 0.5931, 0.7625, 0.6073], ["O", 0.2346, 0.4105, 0.3457], ["O", 0.1778, 0.5696, 0.7168], ["O", 0.9383, 0.4957, 0.4963], ["O", 0.2173, 0.1703, 0.3222], ["Tb", 0.7845, 0.5417, 0.7831], ["O", 0.7695, 0.5844, 0.3723], ["Tb", 0.5383, 0.8976, 0.5147], ["O", 0.7524, 0.7785, 0.6567], ["O", 0.7409, 0.6598, 0.4623], ["O", 0.0809, 0.0179, 0.8765], ["O", 0.4671, 0.1616, 0.6417], ["O", 0.081, 0.208, 0.7251], ["Hf", 0.5592, 0.9586, 0.7273], ["O", 0.7095, 0.9821, 0.5776], ["O", 0.681, 0.1549, 0.702], ["Tb", 0.6874, 0.7375, 0.387], ["O", 0.5922, 0.3139, 0.7684], ["Tb", 0.2949, 0.7518, 0.6545], ["O", 0.2503, 0.862, 0.8332], ["O", 0.382, 0.3417, 0.7031], ["Tb", 0.8829, 0.874, 0.4971], ["O", 0.5032, 0.5459, 0.5873], ["O", 0.2875, 0.5605, 0.805], ["O", 0.141, 0.4277, 0.4367], ["Hf", 0.9583, 0.7107, 0.3283], ["O", 0.8984, 0.7831, 0.7594], ["O", 0.3955, 0.01, 0.412], ["O", 0.5464, 0.8028, 0.881], ["O", 0.8612, 0.5115, 0.2942], ["O", 0.8079, 0.5201, 0.7076], ["O", 0.0152, 0.6118, 0.796], ["O", 0.5419, 0.8956, 0.6548], ["O", 0.0111, 0.6231, 0.3884], ["Hf", 0.336, 0.6155, 0.4417], ["Hf", 0.0196, 0.0223, 0.3652], ["Tb", 0.1997, 0.2625, 0.494], ["O", 0.3303, 0.5088, 0.5105], ["O", 0.7536, 0.3636, 0.6279], ["Tb", 0.5496, 0.5339, 0.5079], ["Tb", 0.1232, 0.6836, 0.5399], ["Hf", 0.1163, 0.2783, 0.2893], ["O", 0.8751, 0.9283, 0.4197], ["O", 0.1283, 0.7814, 0.282], ["O", 0.8935, 0.334, 0.3838], ["Hf", 0.2981, 0.5088, 0.5871], ["Tb", 0.5042, 0.2012, 0.4795], ["O", 0.0212, 0.7699, 0.4784], ["O", 0.1699, 0.0415, 0.6494], ["Hf", 0.9312, 0.1364, 0.5728], ["O", 0.5629, 0.023, 0.8013], ["Hf", 0.8524, 0.5722, 0.4414], ["O", 0.5751, 0.1125, 0.3381], ["O", 0.4307, 0.1748, 0.8619], ["O", 0.2968, 0.1482, 0.5296], ["O", 0.9537, 0.1231, 0.3218], ["O", 0.3945, 0.6099, 0.6555], ["O", 0.2061, 0.8588, 0.5919], ["O", 0.1637, 0.1681, 0.4165], ["O", 0.899, 0.2012, 0.6408], ["O", 0.5322, 0.8119, 0.4361], ["O", 0.2642, 0.6763, 0.3844], ["Tb", 0.1927, 0.8142, 0.4241], ["O", 0.771, 0.9823, 0.7372], ["Hf", 0.3228, 0.0656, 0.5899], ["O", 0.3509, 0.8771, 0.727], ["O", 0.1452, 0.3015, 0.5744], ["Hf", 0.2425, 0.0303, 0.8427], ["Tb", 0.7082, 0.3481, 0.3525], ["O", 0.4846, 0.0574, 0.5497], ["Tb", 0.3483, 0.0698, 0.3338], ["Hf", 0.2198, 0.1573, 0.7094], ["O", 0.7699, 0.3719, 0.8478], ["O", 0.624, 0.3865, 0.5313], ["Tb", 0.4119, 0.7881, 0.8248], ["Hf", 0.0855, 0.4831, 0.7857], ["O", 0.4787, 0.2919, 0.3558], ["Tb", 0.5951, 0.356, 0.688], ["O", 0.6544, 0.7674, 0.5318], ["O", 0.216, 0.0473, 0.77], ["O", 0.9578, 0.1349, 0.4981], ["O", 0.1397, 0.5565, 0.6034], ["Hf", 0.3415, 0.3362, 0.3857], ["Tb", 0.979, 0.8216, 0.628], ["Hf", 0.5935, 0.2065, 0.8231], ["O", 0.078, 0.732, 0.6773], ["O", 0.7073, 0.3654, 0.4372], ["O", 0.959, 0.9671, 0.5734], ["Tb", 0.3869, 0.5412, 0.7328], ["O", 0.8225, 0.2547, 0.5489], ["O", 0.5326, 0.769, 0.7549], ["O", 0.4606, 0.5522, 0.4079], ["O", 0.6106, 0.5783, 0.7481], ["O", 0.1546, 0.2649, 0.2198], ["O", 0.9173, 0.631, 0.582], ["O", 0.6552, 0.9038, 0.3476], ["O", 0.8744, 0.8314, 0.3278], ["Hf", 0.7327, 0.7799, 0.7308], ["O", 0.1257, 0.9063, 0.3634], ["Hf", 0.0908, 0.4779, 0.3649], ["O", 0.6573, 0.0954, 0.4555], ["O", 0.9269, 0.3562, 0.7402], ["O", 0.413, 0.3337, 0.4572], ["H", 0.923, 0.4796, 0.2804], ["H", 0.7255, 0.9649, 0.3238], ["H", 0.1364, 0.7268, 0.2558], ["H", 0.1982, 0.2793, 0.1881], ["H", 0.8574, 0.369, 0.854], ["H", 0.6301, 0.8695, 0.8978], ["H", 0.0349, 0.3213, 0.871], ["H", 0.9916, 0.9595, 0.8917]]}, "definitions": "The barrier for holes is the channel's valence edge less the insulator's, and that for electrons is the insulator's conduction edge less the channel's. By our own rule, the glass's valence edge passes over one filled level for every 20 anions, which in oxides usually puts it 0.2 to 0.7 eV under the highest, and with nitrogen can put it further. Its conduction edge passes over up to as many empty levels that are spread over fewer than ten atoms.", "run_times": ["r²SCAN and HSE06 on the channel in our DFT code, 2 runs (3 to 12 atoms): 8 to 30 s each on 16 vCPUs (AMD EPYC, Intel Xeon).", "melt, quench and vibrations of the glass with PET-MAD, 6 runs (99 atoms): 1,661 to 1,949 s each on 4 vCPUs (AMD EPYC).", "r²SCAN relaxation of the glass in our DFT code, 6 runs (99 atoms): 117 to 983 s each on 16 vCPUs (AMD EPYC, Intel Xeon).", "levels of the glass in our DFT code, once with HSE06 and twice with dielectric-dependent PBE0, 6 runs (99 atoms): 325 to 671 s each on 16 vCPUs (AMD EPYC, Intel Xeon).", "melt and quench of the film with PET-MAD, 16 runs (122 atoms): 697 to 2,411 s each on 4 vCPUs (AMD EPYC, Intel Xeon).", "relaxation of the sheet on the film with PET-MAD and D3, 16 runs (158 atoms): 283 to 1,664 s each on 4 vCPUs (AMD EPYC, Intel Xeon).", "r²SCAN+rVV10 relaxation of the stack in our DFT code, 16 runs (158 atoms): 76 to 209 s each on 16 vCPUs (AMD EPYC)."]}